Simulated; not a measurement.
{"formula": "RuAl", "space_group": "Pm-3m", "property": "relaxed structure and ground state", "method": {"name": "AM05", "program": "VASP 6.6.1", "in_general": "The crystal is relaxed with density functional theory in VASP, a plane-wave PAW code, using AM05, a GGA functional, with spin. DFT starts from a learned potential's guess (PET-MAD or PET-OMat) where that lies near the starting structure, and from the starting structure too where the guess goes far. A few collinear magnetic orders are tried wherever a moment survives, and the relaxation keeps the starting symmetry unless such an order lowers it. All this is at 0 K, for perfectly ordered crystals, without zero-point energy, spin–orbit coupling, a Hubbard U or long-range dispersion forces. VASP gives the energies, forces and stresses, and our own optimiser moves the atoms and the cell, with the stress corrected for the finite cutoff."}, "structure": {"cell": {"a": 2.974}, "sites": [["Ru", "1a", 0, 0, 0], ["Al", "1b", 0.5, 0.5, 0.5]], "relaxed_in": "AM05", "starting_structure": "a measured one from the Crystallography Open Database", "before_relaxation": {"space_group": "Pm-3m", "cell": {"a": 2.992}, "sites": [["Ru", "1a", 0, 0, 0], ["Al", "1b", 0.5, 0.5, 0.5]]}}, "values": {"volume_Å3_per_atom": 13.15, "density_g_per_cm3": 8.09, "formation_energy_eV_per_atom": -0.621, "band_gap_eV": 0.0, "magnetic_order": "none"}, "measured": ["Measured at an unlisted temperature: a = 2.992 Å (Acta Metallurgica 41, 863, 1993; COD 1527371). The relaxed volume is 1.8% smaller."], "notes_on_the_results": {"notes": ["Relaxed RuAl: space group Pm-3m, 2 atoms in the primitive cell, 13.15 Å³ per atom, 8.09 g/cm³", "Neighbours: Ru has 8 Al at 2.58 Å and 6 Ru at 2.97 Å. Al has 8 Ru at 2.58 Å and 6 Al at 2.97 Å.", "Formation energy: −0.621 eV per atom, from hcp Ru (space group P6_3/mmc) and fcc Al (space group Fm-3m).", "Magnetism: no moments. No lower state came from starting with parallel or opposed spins.", "Band gap (AM05): none, so it is a metal. The density of states at the Fermi level, averaged over about 0.1 eV, is 0.79 per eV per atom."]}, "run_times": {"this_calculation": ["VASP, AM05 single point, 7 runs (light settings): from 7 s (2 atoms, 1,458 k-points) to 26 s (4 atoms, 1,024 k-points, spin-polarised) on 16 vCPUs, summing to 1.7 min.", "The learned potential PET-OMat, finite-difference Hessian to precondition DFT's relaxation, 2 runs (2 atoms): 9 s each on 4 vCPUs (Intel Xeon).", "VASP, AM05 relaxation, 2 runs (2 atoms, 3 steps): 18 s (2,048 k-points) and 27 s (4,394 k-points) on 16 vCPUs (Intel Xeon).", "VASP, AM05 single point with band energies (2 atoms, 13×13×13 k-mesh, bands at 146 k-points): 14 s on 16 vCPUs (AMD EPYC).", "Together these used 44 vCPU-minutes."]}}